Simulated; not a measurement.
{"formula": "MgZnSnF6", "space_group": "P312", "property": "Pockels effect", "method": {"name": "r²SCAN perturbation theory for χ⁽²⁾, the Raman tensors, the Born charges and the vibrations at Γ, in a clamped cell at 0 K and at low optical frequency", "program": "The DFT code, with our own scripts for combining those by Veithen, Gonze and Ghosez's formula", "known_error": "In our tests on ten bulk crystals with gaps over 1.5 eV in r²SCAN, a main entry was typically 16% from the measured one and 0.6 to 1.3 times it, but three or four times off against films of AlN and GaN, and other entries were rougher."}, "notes": ["r is in Voigt's notation, with x along a and z along c. Symmetry gives the entries that aren't listed, and all change sign in the inverted crystal.", "Each largest value is over all polarisations of the light and directions of the field. The field's sense, which isn't given, is the one that makes r positive, and its parts' signs follow that.", "A field E changes the refractive index n by −n³rE/2.", "A direction in square brackets is a lattice vector's.", "The values leave out spin–orbit coupling.", "The remaining notes are on the crystal's structure and ground state.", "The gap of a halide in r²SCAN is typically 25 to 35% too narrow, by our tests."], "values": {"largest_r_pm_per_V": 0.6, "largest_n3r_pm_per_V": 2.61, "largest_n3r_over_the_permittivity_along_the_field_pm_per_V": 0.12, "of_the_largest_r": {"light_polarised": "at θ = 74° from z and φ = 60° from x", "field": "along [1 −1 0]", "electrons_part_pm_per_V": -0.05, "ions_part_pm_per_V": 0.65, "clamped_permittivity_along_the_field": 21.2, "vibrations_that_give_most": [{"frequency_cm-1": 87, "part_pm_per_V": 0.55, "kinetic_energy": "54% on Sn and 37% on F"}, {"frequency_cm-1": 202, "part_pm_per_V": 0.36, "kinetic_energy": "58% on F and 38% on Zn"}, {"frequency_cm-1": 436, "part_pm_per_V": -0.33, "kinetic_energy": "51% on Mg and 47% on F"}]}, "r_pm_per_V": {"r22": 0.55, "r41": -0.18}, "electrons_parts_pm_per_V": {"r22": -0.05, "r41": 0.0}, "ions_parts_pm_per_V": {"r22": 0.6, "r41": -0.18}, "refractive_indices_for_light_polarised": {"across c": 1.628, "along c": 1.642}}, "structure": {"cell": {"a": 5.294, "c": 5.104}, "sites": [["Mg", "1a", 0, 0, 0], ["Zn", "1c", "1/3", "2/3", 0], ["Sn", "1f", "2/3", "1/3", 0.5], ["F", "6l", 0.0284, 0.3273, 0.2137]], "relaxed_in": "r²SCAN", "starting_structure": "a calculated one from the Alexandria database"}, "ground_state": {"method": "r²SCAN", "program": "dft", "energy_above_hull_meV_per_atom": 58, "magnetic_order": "none"}, "notes_on_the_results": {"notes": ["The electrons' response keeps r²SCAN's own gap, which is about 4.4 eV on its k-mesh, though a mesh can miss the band edges. The cell is clamped, as above its acoustic resonances, so the part that a piezoelectric strain adds is left out.", "The product n³r is largest for about the same light and field as r.", "The ratio of n³r to the clamped permittivity along the field is largest for about the same light and field as r."]}, "run_times": {"this_property": ["r²SCAN DFPT Raman tensors and χ⁽²⁾ with their ground state (9 atoms, 3×3×3 k-mesh, 6×6×6 k-mesh for the density and further k-points of its own for the field's response): 27 s on 16 vCPUs (AMD EPYC).", "r²SCAN DFPT Γ-point phonons, permittivity and Born charges with their ground state (9 atoms, 81 k-points, further k-points of its own for the field's response): 20 s on 16 vCPUs (AMD EPYC).", "Together these used 13 vCPU-minutes."]}}